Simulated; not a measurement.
{"series": "TiHF3* + H* → TiF3* + H2*, on the clean faces of conductors", "what_changes": "the face", "about": "These values are gathered from the members' own records, and the series may have further members that aren't given here. A pair of members is compared in the methods that have both. The methods disagree on it if two put it in opposite orders, each by more than any stated margin, and it's otherwise too close to tell if one is within that margin. Signs are counted likewise. A percentage is null where the mean size is within the margin. Agreement between methods doesn't show that they're right.", "quantities": [{"quantity": "the reaction's energy, in eV", "methods_and_checks": ["Plane-wave PAW DFT. rev-vdW-DF2 made the structures and vibrations, from starts that learned potentials proposed, and r²SCAN+rVV10, optB88-vdW and RPBE are single points on those structures. optB88-vdW is close kin to rev-vdW-DF2, so their agreement shows little, and RPBE has no dispersion, so it binds large fragments too weakly. A star marks what is adsorbed. Each fragment is alone in its cell on a clean face, where a film that grows is crowded and rough. Energies are electronic, with no zero-point energy unless they say so. Against 9 binding energies of H, O and small molecules on Ru, Rh and Ir, derived from measurements, the mean absolute error was 0.33 eV (29% of the mean size) in rev-vdW-DF2, 0.49 (43%) in r²SCAN+rVV10, 0.33 (29%) in optB88-vdW and 0.29 (25%) in RPBE. In rev-vdW-DF2, all of them were too strong. RPBE's error is mostly that of NH₃ and two alkanes, which it binds too weakly or not at all. In rev-vdW-DF2, 7 differences between them of over 0.2 eV (0.61 on average) were 25% off, and 100% had the right sign. So rev-vdW-DF2 missed our pass mark (0.2 eV and 25%, with differences under 50% off and 85% right in sign). Trends between faces are barely tested. No measured case had a halogen, a precursor or a large ligand, or was on Mo or a compound. In all 26 whole reactions that were checked against tabulated enthalpies (of metal halides, carbonyls and RuO₄), all four methods put the way from the gaseous precursor to the film too far uphill, by a mean 1.6 to 1.9 eV a molecule (47% to 57% of the mean size). Their spread doesn't show this error, and how it's shared among the steps is unknown."], "members": [{"member": "Al₃Ti(110)", "note": "TiF3* has a moment in r²SCAN+rVV10 that differs from rev-vdW-DF2's by over 2 μB, so that energy may include the slab's own magnetism.", "rev-vdW-DF2": 0.76, "r²SCAN+rVV10": 0.75, "optB88-vdW": 0.75, "RPBE": 0.51}, {"member": "γ-TiAl(110)", "note": "TiF3* has a moment, but r²SCAN+rVV10 would make the whole slab a magnet. So that method ran without spin, and its energy includes rev-vdW-DF2's change with spin, of -0.01 eV. TiF3* has a moment in RPBE that differs from rev-vdW-DF2's by over 2 μB, so that energy may include the slab's own magnetism.", "rev-vdW-DF2": 1.17, "r²SCAN+rVV10": 1.36, "optB88-vdW": 1.17, "RPBE": 0.92}], "agreement": {"margin": 0.05, "all methods but RPBE": {"on_each_member's_sign": {"agree": 2, "disagree": 0}, "on_each_pair's_order": {"agree": 1, "disagree": 0}}, "all methods": {"on_each_member's_sign": {"agree": 2, "disagree": 0}, "on_each_pair's_order": {"agree": 1, "disagree": 0}}, "r²SCAN+rVV10 against rev-vdW-DF2": {"on_each_member's_sign": {"agree": 2, "disagree": 0}, "on_each_pair's_order": {"agree": 1, "disagree": 0}, "mean_difference": 0.09, "mean_absolute_difference_as_percent_of_the_mean_size": 10.4, "mean_absolute_difference_in_changes_between_members_as_percent_of_their_mean_size": 48.8}, "optB88-vdW against rev-vdW-DF2": {"on_each_member's_sign": {"agree": 2, "disagree": 0}, "on_each_pair's_order": {"agree": 1, "disagree": 0}, "mean_difference": -0.005, "mean_absolute_difference_as_percent_of_the_mean_size": 0.5, "mean_absolute_difference_in_changes_between_members_as_percent_of_their_mean_size": 2.4}, "RPBE against rev-vdW-DF2": {"on_each_member's_sign": {"agree": 2, "disagree": 0}, "on_each_pair's_order": {"agree": 1, "disagree": 0}, "mean_difference": -0.25, "mean_absolute_difference_as_percent_of_the_mean_size": 25.9, "mean_absolute_difference_in_changes_between_members_as_percent_of_their_mean_size": 0.0}}}, {"quantity": "the barrier, as the rise from the reactants to the highest of them, the top and the products, in eV", "methods_and_checks": ["Plane-wave PAW DFT. rev-vdW-DF2 made the structures and vibrations, from starts that learned potentials proposed, and r²SCAN+rVV10, optB88-vdW and RPBE are single points on those structures. optB88-vdW is close kin to rev-vdW-DF2, so their agreement shows little, and RPBE has no dispersion, so it binds large fragments too weakly. A star marks what is adsorbed. Each fragment is alone in its cell on a clean face, where a film that grows is crowded and rough. Energies are electronic, with no zero-point energy unless they say so. Against 15 barriers of small molecules on Ru, Rh, Ir and NiAl, derived from measurements (three are those of functionals that match molecular beams, one of them RPBE), the mean absolute error was 0.41 eV (46% of the mean size) in rev-vdW-DF2, 0.50 (55%) in r²SCAN+rVV10, 0.35 (39%) in optB88-vdW and 0.16 (18%) in RPBE. On average rev-vdW-DF2 put the 7 from the gas 0.56 eV (77%) too low, the 5 splittings on the surface 0.29 eV (31%) too low and the 3 recombinations 0.28 eV (22%) too high. In rev-vdW-DF2, 29 differences between them of over 0.2 eV (0.87 on average) were 58% off, and 86% had the right sign. So rev-vdW-DF2 missed our pass mark (0.2 eV and 25%, with differences under 50% off and 85% right in sign). RPBE met it. Trends between faces are barely tested. No measured case had a halogen, a precursor or a large ligand, or was on Mo or a silicide. In all 26 whole reactions that were checked against tabulated enthalpies (of metal halides, carbonyls and RuO₄), all four methods put the way from the gaseous precursor to the film too far uphill, by a mean 1.6 to 1.9 eV a molecule (47% to 57% of the mean size). Their spread doesn't show this error, and how it's shared among the steps is unknown."], "members": [{"member": "Al₃Ti(110)", "note": "TiF3* has a moment in r²SCAN+rVV10 that differs from rev-vdW-DF2's by over 2 μB, so that energy may include the slab's own magnetism. ", "rev-vdW-DF2": 0.87, "r²SCAN+rVV10": 0.87, "optB88-vdW": 0.88, "RPBE": 0.74}, {"member": "γ-TiAl(110)", "note": "TiF3* has a moment, but r²SCAN+rVV10 would make the whole slab a magnet. So that method ran without spin, and its energy includes rev-vdW-DF2's change with spin, of -0.01 eV. TiF3* has a moment in RPBE that differs from rev-vdW-DF2's by over 2 μB, so that energy may include the slab's own magnetism. ", "rev-vdW-DF2": 1.37, "r²SCAN+rVV10": 1.41, "optB88-vdW": 1.37, "RPBE": 1.26}], "agreement": {"margin": 0.05, "all methods but RPBE": {"on_each_member's_sign": {"agree": 2, "disagree": 0}, "on_each_pair's_order": {"agree": 1, "disagree": 0}}, "all methods": {"on_each_member's_sign": {"agree": 2, "disagree": 0}, "on_each_pair's_order": {"agree": 1, "disagree": 0}}, "r²SCAN+rVV10 against rev-vdW-DF2": {"on_each_member's_sign": {"agree": 2, "disagree": 0}, "on_each_pair's_order": {"agree": 1, "disagree": 0}, "mean_difference": 0.02, "mean_absolute_difference_as_percent_of_the_mean_size": 1.8, "mean_absolute_difference_in_changes_between_members_as_percent_of_their_mean_size": 8.0}, "optB88-vdW against rev-vdW-DF2": {"on_each_member's_sign": {"agree": 2, "disagree": 0}, "on_each_pair's_order": {"agree": 1, "disagree": 0}, "mean_difference": 0.005, "mean_absolute_difference_as_percent_of_the_mean_size": 0.4, "mean_absolute_difference_in_changes_between_members_as_percent_of_their_mean_size": 2.0}, "RPBE against rev-vdW-DF2": {"on_each_member's_sign": {"agree": 2, "disagree": 0}, "on_each_pair's_order": {"agree": 1, "disagree": 0}, "mean_difference": -0.12, "mean_absolute_difference_as_percent_of_the_mean_size": 10.7, "mean_absolute_difference_in_changes_between_members_as_percent_of_their_mean_size": 4.0}}}]}